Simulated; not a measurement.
{"formula": "Pd3AuSn", "space_group": "Cmcm", "property": "Mössbauer parameters", "of": {"nucleus": "197Au"}, "method": {"name": "r²SCAN", "program": "dft", "known_error": "Those of linear gold(I) were 11 to 38% too small, and those of square-planar gold(III) up to 1.9 mm/s off, most of all where the measured one is near zero."}, "notes": ["Spin–orbit coupling is left out, which can move the gradients at and beside Au and Sn. In our tests it moved some heavy elements' by next to nothing, and Bi's in Bi₂Se₃ by over half."], "structure": {"cell": {"a": 4.569, "b": 12.863, "c": 5.733}, "sites": [["Pd", "4c", 0, 0.0018, 0.25], ["Pd", "8f", 0, 0.188, 0.5023], ["Au", "4c", 0, 0.382, 0.25], ["Sn", "4c", 0, 0.6218, 0.25]], "relaxed_in": "r²SCAN", "starting_structure": "a calculated one from the Alexandria database"}, "values": {"sites": {"Au": {"isomer_shift_mm_per_s": null, "quadrupole_splitting_mm_per_s": -1.62, "Vzz_1e21_V_per_m2": -14.7, "asymmetry": 0.49, "Vzz_axis": "along a"}}}, "ground_state": {"method": "r²SCAN", "program": "dft", "energy_above_hull_meV_per_atom": 92, "magnetic_order": "none"}, "notes_on_the_results": {"notes": ["The parameters are for atoms at rest. Velocities are for the γ ray of 77.3 keV. The splitting has the sign of eQVzz, for the ground level's tabulated quadrupole moment Q of +547 mb (Stone, IAEA, INDC(NDS)-0833, 2021).", "At Au the isomer shift comes out as +1.57 mm/s.", "By Löwdin's projections in the DFT code, Au's d orbitals hold 9.70 electrons, and dxy + dx²−y² − (dxz + dyz)/2 − dz² is −0.01, with z along the axis of Vzz. These counts move charge from anions to cations, so they compare only between sites with like neighbours, and to about 0.03 electron. A positive imbalance makes Vzz more positive, but uneven p orbitals, which aren't counted, often outweigh it.", "The isomer shift is against a source in Pt, from the density at the nucleus by a straight line that is fitted to the measured shifts of 12 sites. It misses those by nearly a fifth of their range, so the shift isn't given as a value."]}, "run_times": {"this_property": ["r²SCAN single point with electric field gradients (10 atoms, 2,352 k-points): 1.8 min on 16 vCPUs (Intel Xeon).", "r²SCAN single point with electric field gradients on a coarser k-mesh as a check (10 atoms, 1,200 k-points): 2.0 min on 4 vCPUs (Intel Xeon).", "r²SCAN single point (10 atoms, 540 k-points): 26 s on 4 vCPUs (AMD EPYC).", "Together these used 39 vCPU-minutes."]}}